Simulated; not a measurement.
{"formula": "HgGa4As4Se", "space_group": "R3m", "property": "relaxed structure and formation energy", "method": {"name": "r²SCAN+rVV10", "program": "dft", "known_error": "On compounds with a large volume per atom in our tests, it missed measured formation enthalpies by 0.06 eV per atom and volumes by 1.7% on average. Its competing phases and elements may have used any of our builds. Put on one zero, their energies agreed within 0.13 meV per atom in nine of ten, but about one magnetic run in fifty ended in another state."}, "notes": ["A learned potential took the relaxation's first steps, and DFT finished it. No distortion of lower symmetry was looked for, except any that an order of spins or orbitals brings, so the crystal may be unstable against one.", "The values with spin–orbit coupling rest on a further run, with no atom moved. All the others leave it out.", "The hull is built from a list of measured and predicted phases of these elements, in the same method. Most of those were relaxed by a learned potential and then loosely by DFT, which in a few left the potential's cell as it was.", "A label such as Ga1 counts that element's sites, in the structure's order.", "Our list of phases has no other structure of this formula, so none was compared.", "Without spin–orbit coupling, a narrow gap in r²SCAN+rVV10 of a compound of Sb, Te, Hg or Tl can be too wide as well as too narrow.", "With spin–orbit coupling a gap in r²SCAN+rVV10 is usually too narrow, so it needn't be nearer the real one than the gap without."], "caution": "Some of these results are doubtful; see the notes after them.", "structure": {"cell": {"a": 4.026, "c": 50.365}, "sites": [["Hg", "3a", 0, 0, 0], ["Ga", "3a", 0, 0, 0.1949], ["Ga", "3a", 0, 0, 0.3992], ["Ga", "3a", 0, 0, 0.5925], ["Ga", "3a", 0, 0, 0.7971], ["As", "3a", 0, 0, 0.0503], ["As", "3a", 0, 0, 0.2436], ["As", "3a", 0, 0, 0.4479], ["As", "3a", 0, 0, 0.8457], ["Se", "3a", 0, 0, 0.6402]], "relaxed_in": "r²SCAN+rVV10", "before_relaxation": {"source": "a calculated one, made by putting other elements into a structure from the Materials Project or the Crystallography Open Database and relaxing it with the learned potential PET-OMat", "space_group": "R3m", "cell": {"a": 4.121, "c": 51.087}, "sites": [["Hg", "3a", 0, 0, 0], ["Ga", "3a", 0, 0, 0.1953], ["Ga", "3a", 0, 0, 0.3995], ["Ga", "3a", 0, 0, 0.5931], ["Ga", "3a", 0, 0, 0.7974], ["As", "3a", 0, 0, 0.0506], ["As", "3a", 0, 0, 0.2442], ["As", "3a", 0, 0, 0.4483], ["As", "3a", 0, 0, 0.8462], ["Se", "3a", 0, 0, 0.641]]}}, "values": {"formation_energy_eV_per_atom": -0.395, "energy_above_hull_meV_per_atom": 17, "cohesive_energy_eV_per_atom": 3.18, "band_gap_eV": 0.56, "gap_is_direct": true, "least_direct_gap_eV": 0.56, "density_g_per_cm3": 6.05, "volume_Å3_per_atom": 23.57, "magnetic_order": "none", "formation_energy_with_spin_orbit_eV_per_atom": -0.399, "band_gap_with_spin_orbit_eV": 0.45, "least_direct_gap_with_spin_orbit_eV": 0.45, "dimensions_of_bonding": 3, "is_polar": true, "nearest_neighbours_Å": {"Ga–Se": 2.4, "Ga–As": 2.45, "Hg–As": 2.53}, "neighbours": {"Hg": "1 As at 2.53 Å and 3 Se at 2.68 Å [HgAsSe₃ tetrahedron, angles 97 to 120°]", "Ga1, Ga2 and Ga4": "4 As at 2.45 to 2.46 Å [GaAs₄ tetrahedron]", "Ga3": "1 Se at 2.40 Å and 3 As at 2.45 Å [GaSeAs₃ tetrahedron]", "As1": "3 Ga at 2.45 Å and 1 Hg at 2.53 Å", "As2, As3 and As4": "4 Ga at 2.45 to 2.46 Å", "Se": "1 Ga at 2.40 Å and 3 Hg at 2.68 Å"}, "shortest_distances_of_other_pairs_Å": {"Ga–Ga": 3.98}, "lowest_mixture_of_other_formulas": [{"formula": "GaAs", "space_group": "F-43m", "share_of_atoms": 0.7, "formation_energy_eV_per_atom": -0.441, "structure_is_from": "the Materials Project"}, {"formula": "HgGa2Se4", "space_group": "I-4", "share_of_atoms": 0.175, "formation_energy_eV_per_atom": -0.596, "structure_is_from": "the Materials Project"}, {"formula": "Hg", "share_of_atoms": 0.075}, {"formula": "As", "share_of_atoms": 0.05}], "energy_above_that_mixture_meV_per_atom": 17}, "notes_on_the_results": {"notes": ["With a gap as narrow as this crystal's, r²SCAN+rVV10 can put the wrong valley lowest, as it does in Ge.", "Through its 1 As and 3 Se, Hg shares corners with 6 Hg (Hg–Se–Hg 97°) and 6 Ga. Through their 4 As, Ga1 and Ga4 each share corners with 12 Ga (Ga–As–Ga 109 to 110°). Through its 4 As, Ga2 shares corners with 3 Hg and 9 Ga (Ga–As–Ga 109 to 110°). Through its 3 As and 1 Se, Ga3 shares corners with 3 Hg and 9 Ga (Ga–As–Ga 109 to 110°).", "The formation energy is relative to solid Hg, α-Ga, grey As and trigonal Se.", "No moments survive from a start with parallel spins.", "The band gap is direct, at Γ."]}, "run_times": {"relaxation_and_ground_state": ["r²SCAN+rVV10 single point, 4 runs (10 atoms): from 8 s (64 k-points) to 16 s (200 k-points) on 4 vCPUs (AMD EPYC), summing to 50 s.", "r²SCAN+rVV10 relaxation (10 atoms, 100 k-points, 5 steps): 8 s on 16 vCPUs (AMD EPYC).", "r²SCAN+rVV10 single point with band energies (10 atoms, 121 k-points, bands at 88 k-points): 10 s on 16 vCPUs (AMD EPYC).", "r²SCAN+rVV10 single point with band energies (10 atoms, 121 k-points, bands at 3 k-points): 9 s on 4 vCPUs (AMD EPYC).", "r²SCAN+rVV10+SOC single point with band energies, 2 runs (10 atoms, 64 k-points): 12 s (bands at 8 k-points) and 16 s (with a search for the band edges over many further k-points) on 16 vCPUs (AMD EPYC).", "Together these used 16 vCPU-minutes."]}}